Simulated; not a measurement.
{"material": "amorphous La₈₀Ti₂₀ oxide", "nominal_atomic_percent": {"La": 30.77, "O": 61.54, "Ti": 7.69}, "how_its_cells_were_made": "The learned potential PET-MAD-S 1.6 cooled 6 melts of about 98 atoms (starting temperature 3600 to 4300 K) at 79 to 94 K/ps, with its pressure corrected to DFT's, to 45% of their starting temperature, and then to 300 K in a few ps. VASP, in r²SCAN+rVV10 without spin, then relaxed each glass's atoms and volume at 0 K. Springs kept the hot anions from pairing. So fast a quench leaves more disorder than a real glass has, and the composition may really crystallise or unmix.", "cells": 6, "density": {"method": "The volume that VASP's r²SCAN+rVV10 gave after the learned potential's quench.", "known_error": "It was 4% from the measured density (root mean square) in 45 oxide glasses and dense films.", "g_per_cm3": 5.9}, "thermal_conductivity": {"method": "Calculated by the harmonic theory of Allen and Feldman, in r²SCAN+rVV10 without spin, by our plane-wave PAW DFT code. That relaxed each cell's atoms again at its volume, to 0.003 eV/Å, and found its force constants by perturbation theory, at 500 eV and Γ. They were interpolated to 4×4×4 wavevectors, with the long-ranged forces of the Born charges. A mode's diffusivity sums its couplings to the others by the heat flux, and we gave that sum's delta function a Gaussian's standard deviation of 0.87 to 0.9 meV, which is four spacings of the lower half of the modes. The modes have Bose–Einstein statistics, and the structure is frozen at every temperature. Anharmonicity, the long free paths of sound waves, any electrons' heat and a film's interfaces are left out.", "known_error": "It usually reads low, and it failed its check on films. For about 55 bulk oxide glasses at room temperature, it gave a median 0.8 of the measured value, and 0.65 to 1.1 for eight in ten. About a quarter of those were measured as diffusivities, which we multiplied by our own heat capacities. For 19 oxide and nitride films the median was 0.8 too, but that range was 0.5 to 1.6, and it predicted the changes between one laboratory's films no better than assuming none. In–Zn and In–Ga–Zn oxides read 0.45 to 0.75, and no oxide of Hf or Zr could be checked. Other temperatures are nearly unchecked, and the cold values can be much lower still, as Si₃N₄'s was at 100 K.", "numerical_tests": "In tests on three to fourteen oxide cells each, other k-points, a higher cutoff or HSE06 moved the value at 300 K by under 2%. Twice the atoms moved Al₂O₃'s by 2%, and SiO₂'s by −1 ± 8%. VASP's force constants, with our own sum, agreed within 3% in two cells.", "cautions": ["Some of these results are doubtful; see the notes after them."], "at_300_k_w_per_m_k": 0.745, "its_standard_error_over_the_cells": 0.01, "by_cell_at_300_k_w_per_m_k": {"1": 0.717, "2": 0.73, "3": 0.719, "4": 0.777, "5": 0.75, "6": 0.78}, "thermal_diffusivity_at_300_k_mm2_per_s": 0.344, "by_temperature_w_per_m_k": {"100 K": 0.424, "150 K": 0.558, "200 K": 0.647, "250 K": 0.706, "300 K": 0.745, "400 K": 0.792, "500 K": 0.817, "600 K": 0.832}, "notes_on_the_results": {"cautions": ["In cell 6, the Bragg reflections are near or over our limit for a glass, so there may be some crystalline order."]}}, "minimum_thermal_conductivity": {"method": "Cahill and Pohl's formula, for comparison, with the speeds of sound from Voigt's averages of VASP's r²SCAN+rVV10 elastic constants. For those a learned potential proposed how the ions follow a strain.", "known_error": "For about 75 oxides and nitrides, the value at 300 K was a median 1.0 times the measured one, and 0.7 to 1.6 for eight in ten. Such cells' Young's moduli average about a fifth under the measured ones, so the speeds are probably a tenth low.", "longitudinal_and_transverse_speeds_km_per_s": [4.64, 2.3], "at_300_k_w_per_m_k": 0.75, "at_high_temperature_w_per_m_k": 0.81}, "thermodynamics": {"method": "Our harmonic sums over the same r²SCAN+rVV10 modes of our DFT code, at constant volume.", "known_error": "They weren't checked against measurements. They leave out anharmonicity, expansion, the glass transition and the configurational entropy.", "heat_capacity_j_per_g_k": {"100 K": 0.182, "150 K": 0.258, "200 K": 0.309, "250 K": 0.344, "300 K": 0.367, "400 K": 0.396, "500 K": 0.411, "600 K": 0.42}, "vibrational_entropy_at_300_k_j_per_k_and_mole_of_atoms": 24.9, "zero_point_energy_mev_per_atom": 53.9}, "vibrations": {"method": "Our sums over the same harmonic r²SCAN+rVV10 modes and Allen–Feldman diffusivities of our DFT code, with the cells pooled. A participation ratio is 1 where all atoms share a mode's energy equally.", "known_error": "They weren't checked against measurements. In four cells of various glasses, VASP's wavenumbers agreed within about 5 cm⁻¹ (root mean square). So small a cell describes the lowest band poorly, and overstates a localised mode's participation ratio.", "columns": ["per cent of the modes", "their mean diffusivity in mm²/s", "per cent of the conductivity at 300 K", "their mean participation ratio at Γ", "per cent of the infrared intensity at Γ, by the Born charges of every cell"], "by_wavenumber_per_cm": {"0 to 50": [3.1, 0.725, 7.9, 0.23, 0.3], "50 to 100": [11.2, 0.48, 18.7, 0.26, 1.7], "100 to 150": [12.5, 0.398, 16.9, 0.31, 4.6], "150 to 200": [11.0, 0.308, 11.2, 0.4, 11.3], "200 to 250": [10.2, 0.253, 8.2, 0.42, 13.8], "250 to 300": [10.0, 0.28, 8.5, 0.36, 16.5], "300 to 350": [9.6, 0.31, 8.5, 0.35, 15.0], "350 to 400": [8.3, 0.284, 6.4, 0.34, 9.1], "400 to 450": [5.4, 0.243, 3.3, 0.3, 4.6], "450 to 500": [4.8, 0.342, 3.8, 0.3, 3.3], "500 to 550": [4.2, 0.324, 2.9, 0.27, 3.5], "550 to 600": [2.5, 0.287, 1.4, 0.21, 4.1], "600 to 650": [1.8, 0.321, 1.0, 0.15, 3.4], "650 to 700": [1.8, 0.231, 0.7, 0.11, 3.6], "700 to 750": [2.0, 0.176, 0.5, 0.09, 3.0], "750 to 800": [1.4, 0.091, 0.2, 0.06, 1.9], "800 to 850": [0.2, 0.037, 0.0, 0.03, 0.2], "850 to 900": [0.1, 0.033, 0.0, 0.02, 0.1]}}, "dielectric_response": {"method": "Perturbation theory in r²SCAN+rVV10 by our DFT code, on a shifted 2×2×2 mesh, with the ions' part from the harmonic modes at Γ. One soft mode can dominate that part in a cell, so these are medians over every cell.", "known_error": "These weren't themselves checked against measurements. In 356 oxide cells both constants were a median 2% above those of a method in VASP, whose static constant erred by about 25% against measured oxides. That one was 1.6 to 1.8 times too high for five of nine films with much La or Zr, and only 0.4 to 0.6 of the four highest measured constants, those of Nb₂O₅, SrTa₂O₆, LaLuO₃ and a bismuth borate.", "electronic_dielectric_constant": 4.35, "static_dielectric_constant": 25.3, "mean_born_charges_e": {"La": 4.13, "O": -2.59, "Ti": 4.18}}, "run_times": ["r²SCAN+rVV10 relaxation, perturbation theory with a field and Allen–Feldman sums in our DFT code, 6 runs (96 to 99 atoms): 576 to 783 s each on 16 vCPUs (AMD EPYC)."]}